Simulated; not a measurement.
{"formula": "Bi7Cu4S12", "space_group": "C2/m", "property": "orbital make-up of the electronic states", "method": {"name": "r²SCAN, with Löwdin's projections of the states", "program": "our DFT code", "known_error": "In our tests on 61 crystals, our DFT code and VASP agreed within 0.05 eV on a centre and 1 point on a share nine times in ten, but another choice of orbitals often changes a share by 10 to 60% of itself, and typically moves a centre by 0.1 eV, or by 0.3 for an early metal's d and 0.7 for a metal's p."}, "notes": ["Our DFT code projects the states on free atoms' orbitals, made orthogonal by Löwdin's method, and our own script averages over energy, so counts and shares are approximate.", "A shell's centre is the mean energy of the middle 80% of its filled states, over all its element's atoms, and its marks are the means around their 10% and 90% points. Its count includes its share of the bonds, so a formally empty shell has one too.", "Energies are from the Fermi level, and states are counted down to −12 eV, or −17 for Bi 6s, Bi 6p and S 3p. A shell may have gaps between its marks, so its centre is a mean and needn't be a level. Weight in a distant band can pull a mark far out, and the centre too.", "Densities of states are of both spins, and are converged to about 5%, except beside narrow peaks and in dips. Those at the Fermi level are averaged over about 0.1 eV, so beside a steep edge they take in its tail.", "The rest of the states lies in shells that aren't named, such as most elements' outer s, or in no orbital, as between the atoms. Most metals' empty p shells aren't projected on, so their neighbours' counts and shares take in part of that weight.", "These states are calculated without spin–orbit coupling, which would split Bi 6p."], "structure": {"cell": {"a": 18.515, "b": 3.923, "c": 15.116, "beta": 102.56}, "sites": [["Bi", "2a", 0, 0, 0], ["Bi", "4i", 0.0096, 0, 0.7202], ["Bi", "4i", 0.2358, 0, 0.3706], ["Bi", "4i", 0.3281, 0, 0.0886], ["Cu", "4i", 0.3343, 0, 0.8587], ["Cu", "4i", 0.4087, 0, 0.5082], ["S", "4i", 0.1577, 0, 0.7828], ["S", "4i", 0.1609, 0, 0.0618], ["S", "4i", 0.1603, 0, 0.4972], ["S", "4i", 0.3501, 0, 0.7171], ["S", "4i", 0.4749, 0, 0.3921], ["S", "4i", 0.4794, 0, 0.1228]], "relaxed_in": "r²SCAN", "starting_structure": "a calculated one from the Materials Project"}, "values": {"filled_shells": {"Bi 6s": {"electrons_per_atom": 1.9, "centre_eV": -11.78, "lower_mark_eV": -15.4, "upper_mark_eV": -5.4}, "Bi 6p": {"electrons_per_atom": 2.3, "centre_eV": null, "lower_mark_eV": null, "upper_mark_eV": -2.1}, "Cu 3d": {"electrons_per_atom": 9.7, "centre_eV": -2.69, "lower_mark_eV": -4.5, "upper_mark_eV": -1.6}, "S 3p": {"electrons_per_atom": 4.7, "centre_eV": -4.42, "lower_mark_eV": -6.8, "upper_mark_eV": -2.1}}, "states_at_the_fermi_level_per_eV_per_atom": 0.13, "mean_states_per_eV_per_atom_in_ranges_from_the_fermi_level": {"−1.5 to 0 eV": 0.17, "−0.3 to 0 eV": 0.077, "0 to 0.3 eV": 0.21, "0 to 1.5 eV": 0.53}, "shares_at_the_fermi_level_percent": {"Bi 6p": 60, "S 3p": 19, "Cu 3d": 3, "Bi 6s": 1, "the rest": 17}, "states_at_the_fermi_level_per_eV_per_atom_of_its_element": {"Bi 6s": 0.005, "Bi 6p": 0.27, "Cu 3d": 0.02, "S 3p": 0.05}}, "ground_state": {"method": "r²SCAN", "program": "our DFT code", "energy_above_hull_meV_per_atom": 40, "magnetic_order": "none"}, "notes_on_the_results": {"notes": ["Part of Bi 6p lies far down, among the s bands, which pull its lower mark down to −13.0 eV, and can pull its centre too, which comes out at −5.62 eV, so neither is given as a value.", "Within 1.5 eV of the Fermi level the density of states, per eV and atom and averaged over about 0.1 eV, is highest (0.78) at +1.45 eV. Unaveraged, it is under 0.002, as in a gap or a very light band, from about −1.04 to −0.79 eV.", "The remaining notes are on the crystal's structure and ground state.", "Spin–orbit coupling takes the ground state's density of states at the Fermi level from 0.13 to 0.16 per eV per atom."]}, "run_times": {"this_property": ["Our DFT code, r²SCAN single point with density of states (23 atoms, 243 k-points, 1,445-point k-mesh for the density of states): 6.7 min on 16 vCPUs (Intel Xeon)."]}}